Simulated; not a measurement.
{"formula": "Ca10Si3O12(SO4)3F2", "space_group": "P-6", "property": "spin–orbit splittings at the band edges", "method": {"name": "r²SCAN with spin–orbit coupling", "program": "dft", "known_error": "In our tests on 11 semiconductors with no atom heavier than tellurium, r²SCAN's split-off energies were typically 5% under the measured ones (in Carrier and Wei, arXiv:cond-mat/0403409), while its gaps are usually too narrow, and its spin splittings have had only one test against measurement (Sakano et al., arXiv:1205.3005)."}, "notes": ["The bands, and so the gap, were made self-consistent with spin–orbit coupling, with no atom moved.", "The remaining notes are on the crystal's structure and ground state.", "The gap in r²SCAN is typically 20 to 30% too narrow, by our tests."], "structure": {"cell": {"a": 9.408, "c": 6.916}, "sites": [["Ca", "2g", 0, 0, 0.2243], ["Ca", "2h", "1/3", "2/3", 0.227], ["Ca", "3j", 0.4224, 0.0857, 0], ["Ca", "3k", 0.4308, 0.3462, 0.5], ["Si", "3j", 0.056, 0.6959, 0], ["S", "3k", 0.0433, 0.3003, 0.5], ["O", "3j", 0.1928, 0.1606, 0], ["O", "3j", 0.197, 0.453, 0], ["O", "3k", 0.074, 0.8677, 0.5], ["O", "3k", 0.1623, 0.4779, 0.5], ["O", "6l", 0.0014, 0.5788, 0.1922], ["O", "6l", 0.3153, 0.0644, 0.3288], ["F", "1e", "2/3", "1/3", 0], ["F", "1f", "2/3", "1/3", 0.5]], "relaxed_in": "r²SCAN", "starting_structure": "a calculated one from the Materials Project"}, "values": {"r²SCAN_gap_without_the_coupling_eV": 5.32, "r²SCAN_gap_with_the_coupling_eV": 5.32, "valence_top_at": "Γ", "conduction_bottom_at": "Γ", "valence_spin_splitting_meV": 0, "valence_spin_splitting_coefficient_α_eV_Å": "under 0.05", "conduction_spin_splitting_meV": 0, "conduction_spin_splitting_coefficient_α_eV_Å": "under 0.05"}, "ground_state": {"method": "r²SCAN", "program": "dft", "energy_above_hull_meV_per_atom": 11, "magnetic_order": "none"}, "notes_on_the_results": {"notes": ["Without the coupling, neither edge is a threefold level that lies clear of the other bands, so no split-off energy is given.", "Spins at the valence edge: the band's two branches lie within 1 meV of each other. Near Γ they have no splitting that is linear in k, or one with a coefficient under 0.05 eV Å.", "Spins at the conduction edge: the band's two branches lie within 1 meV of each other. Near Γ they have no splitting that is linear in k, or one with a coefficient under 0.05 eV Å."]}, "run_times": {"this_property": ["r²SCAN+SOC single point with band energies (42 atoms, 36 k-points, with a search for the band edges over many further k-points): 2.8 min on 16 vCPUs (AMD EPYC)."]}}